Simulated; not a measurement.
{"formula": "Ag3Zn2", "space_group": "Immm", "property": "relaxed structure and formation energy", "method": {"name": "r²SCAN", "program": "dft", "known_error": "On alloys and other crystals with few anions or none in our tests, it missed measured formation enthalpies by 0.05 eV per atom and volumes by 1.5% on average. Its competing phases and elements may have used any of our builds. Put on one zero, their energies agreed within 0.13 meV per atom in nine of ten, but about one magnetic run in fifty ended in another state."}, "notes": ["A learned potential took the relaxation's first steps, and DFT finished it. No distortion of lower symmetry was looked for, except any that an order of spins or orbitals brings, so the crystal may be unstable against one.", "The hull is built from a list of measured and predicted phases of these elements, in the same method. Most of those were relaxed by a learned potential and then loosely by DFT, which in a few left the potential's cell as it was.", "In our tests the cohesive energies of 22 transition metals missed by 0.4 eV per atom on average, and a compound carries its elements' errors in proportion.", "The states at the Fermi level are averaged over about 0.1 eV.", "A label such as Ag1 counts that element's sites, in the structure's order.", "The formation energy is relative to fcc Ag and hcp Zn."], "values": {"formation_energy_eV_per_atom": -0.025, "energy_above_hull_meV_per_atom": 17, "cohesive_energy_eV_per_atom": 2.34, "band_gap_eV": 0.0, "states_at_fermi_level_per_eV_per_atom": 0.25, "unenhanced_sommerfeld_coefficient_mJ_per_K2_per_mol_of_atoms": 0.6, "density_g_per_cm3": 9.5, "volume_Å3_per_atom": 15.89, "magnetic_order": "none", "dimensions_of_bonding": 3, "is_polar": false, "nearest_neighbours_Å": {"Ag–Zn": 2.72}, "neighbours": {"Ag1": "8 Zn at 2.76 Å and 4 Ag (2 at 2.90 and 2 at 2.99 Å) [cuboctahedron]", "Ag2": "5 Zn (4 at 2.72 and 1 at 3.08 Å) and 7 Ag (4 at 2.86, 1 at 2.90 and 2 at 2.99 Å) [cuboctahedron]", "Zn": "9 Ag (4 at 2.72, 4 at 2.76 and 1 at 3.08 Å) and 3 Zn (1 at 2.98 and 2 at 2.99 Å) [cuboctahedron]"}, "lowest_mixture_of_other_formulas": [{"formula": "Ag2Zn", "space_group": "P-62m", "share_of_atoms": 0.675, "formation_energy_eV_per_atom": -0.038, "structure_is_from": "Alexandria"}, {"formula": "Ag6Zn7", "space_group": "R-3m", "share_of_atoms": 0.325, "formation_energy_eV_per_atom": -0.052, "structure_is_from": "Alexandria"}], "energy_above_that_mixture_meV_per_atom": 17}, "structure": {"cell": {"a": 2.99, "b": 3.558, "c": 14.936}, "sites": [["Ag", "2a", 0, 0, 0], ["Ag", "4i", 0, 0, 0.194], ["Zn", "4i", 0, 0, 0.4002]], "relaxed_in": "r²SCAN", "before_relaxation": {"source": "a calculated one from the Alexandria database", "space_group": "Immm", "cell": {"a": 2.974, "b": 3.749, "c": 14.86}, "sites": [["Ag", "2a", 0, 0, 0], ["Ag", "4i", 0, 0, 0.1945], ["Zn", "4i", 0, 0, 0.3989]]}}, "notes_on_the_results": {"notes": ["Another structure of this formula, one from Alexandria in space group Fdd2, lies 5 meV per atom above the crystal, which counts as a tie, and has nearly the same volume.", "No lower state came from starting with parallel spins."]}, "run_times": {"relaxation_and_ground_state": ["The learned potential PET-MAD, first guess at the structure, which DFT may not use (5 atoms): 11 s on 4 vCPUs (AMD EPYC).", "r²SCAN single point, 5 runs (5 atoms): from 6 s (400 k-points, light settings) to 21 s (1,296 k-points) on 4 vCPUs (Intel Xeon), summing to 57 s.", "r²SCAN relaxation (5 atoms, 480 k-points, 6 steps): 19 s on 4 vCPUs (Intel Xeon).", "r²SCAN relaxation (5 atoms, 1,296 k-points, 6 steps): 11 s on 16 vCPUs (Intel Xeon).", "r²SCAN single point with band energies (5 atoms, 560 k-points, bands at 535 k-points): 9 s on 16 vCPUs (Intel Xeon).", "Together these used 11 vCPU-minutes."]}}